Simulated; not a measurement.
{"formula": "Zn2GaAsO6", "space_group": "C2/c", "property": "electric field gradients and quadrupole couplings", "method": {"name": "r²SCAN", "program": "dft", "known_error": "In our tests on 74 crystals, 83 quadrupole couplings of various elements lay typically 10% from the measured ones, and within 25% four times in five, though small ones can be far off."}, "notes": ["The gradients are for atoms at rest. Vzz is the tensor's principal value of largest size. A coupling is the size of eQVzz/h, for the isotope's tabulated quadrupole moment Q (Stone, IAEA, INDC(NDS)-0833, 2021). A site's number counts its element's sites in the structure's order.", "The remaining notes are on the crystal's structure and ground state.", "The gap in r²SCAN is typically 20 to 30% too narrow, by our tests."], "caution": "Some of these results are doubtful; see the notes after them.", "structure": {"cell": {"a": 9.515, "b": 8.683, "c": 5.108, "beta": 97.12}, "sites": [["Zn", "8f", 0.1846, 0.0968, 0.293], ["Ga", "4e", 0, 0.4123, 0.25], ["As", "4e", 0, 0.7642, 0.25], ["O", "8f", 0.102, 0.2611, 0.0728], ["O", "8f", 0.1066, 0.4097, 0.6214], ["O", "8f", 0.123, 0.1034, 0.6436]], "relaxed_in": "r²SCAN", "starting_structure": "a calculated one from the Alexandria database"}, "values": {"sites": {"Zn": {"Vzz_1e21_V_per_m2": -2.25, "asymmetry": 0.48, "isotope": "67Zn", "quadrupole_coupling_size_MHz": 6.63, "highest_NQR_line_MHz": 1.91}, "Ga": {"Vzz_1e21_V_per_m2": 6.02, "asymmetry": 0.03, "isotope": "69Ga", "quadrupole_coupling_size_MHz": 24.9, "highest_NQR_line_MHz": 12.5}, "As": {"Vzz_1e21_V_per_m2": 3.27, "asymmetry": 0.99, "isotope": "75As", "quadrupole_coupling_size_MHz": 24.6, "highest_NQR_line_MHz": 14.2}, "O1": {"Vzz_1e21_V_per_m2": 10.7, "asymmetry": 0.97, "isotope": "17O", "quadrupole_coupling_size_MHz": 6.63, "highest_NQR_line_MHz": 1.76}, "O2": {"Vzz_1e21_V_per_m2": 4.3, "asymmetry": 0.37, "isotope": "17O", "quadrupole_coupling_size_MHz": 2.66, "highest_NQR_line_MHz": 0.778}, "O3": {"Vzz_1e21_V_per_m2": 12.5, "asymmetry": 0.75, "isotope": "17O", "quadrupole_coupling_size_MHz": 7.76, "highest_NQR_line_MHz": 2.14}}}, "ground_state": {"method": "r²SCAN", "program": "dft", "energy_above_hull_meV_per_atom": 37, "magnetic_order": "none"}, "notes_on_the_results": {"notes": ["By Löwdin's projections, As's p orbital along the axis of Vzz holds 0.66 electrons, and the two across it 0.66 each on average. These counts move charge from anions to cations, so they compare only between sites with like neighbours, and to about 0.03 electron. In our tests an imbalance of under 0.2 electron followed the gradient poorly.", "Where the asymmetry is near 1, Vzz's sign and axis say little."]}, "run_times": {"this_property": ["r²SCAN single point with electric field gradients (20 atoms, 196 k-points): 8 s on 16 vCPUs (AMD EPYC).", "r²SCAN single point (20 atoms, 196 k-points): 13 s on 16 vCPUs (AMD EPYC).", "Together these used 5.6 vCPU-minutes."]}}